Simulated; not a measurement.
{"formula": "Li2UI6", "space_group": "P-31m", "property": "a calculation that gave no result", "of": {"calculation": "an absorption spectrum", "settings": {"gap": "HSE06", "wavelength": 589, "thickness": 500}}, "method": {"name": "an absorption spectrum, for the crystal as relaxed in r²SCAN+rVV10", "program": "dft"}, "notes": ["The remaining notes are on the crystal's structure and ground state.", "A partly filled 5f shell has several states in r²SCAN, and a calculation can end in one that is up to 0.1 eV per atom above the lowest, with another gap and another ranking of the magnetic orders.", "The ground state's moments on uranium are the spins alone, without the orbital moments that spin–orbit coupling brings. The real moments on uranium, and their order, may be quite different, or they may vanish.", "The ground state's two gaps alone don't show whether spin–orbit coupling has inverted the bands.", "With moments on an open 5f shell, the gap in r²SCAN+rVV10 was typically one to two thirds of HSE06's in our tests, both without spin–orbit coupling, which may narrow them.", "With spin–orbit coupling a gap in r²SCAN+rVV10 is usually too narrow, unless the bands are inverted, so it needn't be nearer the real one than the gap without.", "r²SCAN+rVV10 can choose the wrong magnetic order, or give one to a crystal that really has none."], "caution": "The crystal's structure or ground state is in some doubt; see the notes after the results.", "structure": {"cell": {"a": 7.367, "c": 6.913}, "sites": [["Li", "2c", "1/3", "2/3", 0], ["U", "1a", 0, 0, 0], ["I", "6k", 0.3354, 0, 0.2496]], "relaxed_in": "r²SCAN+rVV10", "starting_structure": "a calculated one from the Alexandria database"}, "ground_state": {"method": "r²SCAN+rVV10", "program": "dft", "energy_above_hull_meV_per_atom": 0, "magnetic_order": "antiferromagnetic", "kind_of_order_is_decided_in_this_method": false}, "notes_on_the_results": {"notes": ["The electrons settled in another state when the spectrum was calculated.", "The remaining notes are on the crystal's structure and ground state.", "The magnetic order is undecided, since the states that were compared may fill their orbitals differently.", "In its magnetic order, a distortion strains the crystal by up to 0.3% and shifts atoms by up to 0.01 Å, which is averaged out in the structure that is given."]}, "run_times": {"this_calculation": ["r²SCAN+rVV10 single point with independent-particle optics (18 atoms, 192 k-points, 1 k-point for the optics, 55 empty bands, spin-polarised): 5.8 min on 16 vCPUs (Intel Xeon)."]}}